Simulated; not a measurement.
{"formula": "C13H20O7", "space_group": "P2_1", "property": "effective masses", "method": {"name": "r²SCAN+rVV10 without spin–orbit coupling or phonons, as the bare bands' conductivity masses, averaged over each edge's carriers at 300 K", "program": "The DFT code and BoltzTraP2 26.3.1"}, "notes": ["A carrier's mass is the harmonic mean over directions.", "The distance to the next band is the least at one k-point, among the states within 0.1 eV of the edge.", "A density-of-states mass gives the effective density of states at 300 K, and can lie under the conductivity mass where a band isn't parabolic.", "Values are capped at 50 mₑ. A heavier mass is only rough, and the interpolation's noise can make it far too light.", "Coordinates of k are in the reciprocal axes of the conventional cell.", "The remaining notes are on the crystal's structure and ground state.", "In a crystal of molecules, the gap in r²SCAN+rVV10 was typically 35 to 45% narrower than by G₀W₀ in our tests."], "caution": "Some of these results are doubtful; see the notes after them.", "structure": {"cell": {"a": 7.497, "b": 9.901, "c": 9.104, "beta": 103.03}, "sites": [["C", "2a", 0.0378, 0, 0.2427], ["C", "2a", 0.0435, 0.6775, 0.6126], ["C", "2a", 0.1275, 0.5458, 0.207], ["C", "2a", 0.1935, 0.2927, 0.5524], ["C", "2a", 0.2455, 0.6948, 0.6873], ["C", "2a", 0.2591, 0.2159, -0.0023], ["C", "2a", 0.2726, 0.8065, 0.8074], ["C", "2a", 0.3545, 0.7454, 0.5761], ["C", "2a", 0.3588, 0.695, 0.1732], ["C", "2a", 0.3758, 0.8944, 0.6069], ["C", "2a", 0.4234, 0.7742, 0.9465], ["C", "2a", 0.421, 0.8388, 0.191], ["C", "2a", 0.4563, 0.8838, 0.0635], ["H", "2a", -0.0021, 0.5467, 0.2419], ["H", "2a", 0.0269, 0.6005, 0.5224], ["H", "2a", 0.0796, 0.9348, 0.3416], ["H", "2a", 0.1044, 0.4775, 0.8132], ["H", "2a", 0.1245, 0.9796, 0.1644], ["H", "2a", 0.1099, 0.495, 0.0978], ["H", "2a", 0.1469, 0.8291, 0.8438], ["H", "2a", 0.1558, 0.1873, 0.0586], ["H", "2a", 0.174, 0.2522, 0.6598], ["H", "2a", 0.2296, 0.4912, 0.2909], ["H", "2a", 0.2493, 0.3945, 0.5694], ["H", "2a", 0.2142, 0.307, 0.9322], ["H", "2a", 0.2881, 0.2278, 0.5099], ["H", "2a", 0.2871, 0.7287, 0.4581], ["H", "2a", 0.2786, 0.1349, 0.9209], ["H", "2a", 0.2986, 0.5993, 0.7386], ["H", "2a", 0.4309, 0.8939, 0.2955], ["H", "2a", 0.449, 0.6241, 0.2481], ["H", "2a", 0.4906, 0.7004, 0.5965], ["H", "2a", 0.504, 0.983, 0.0402], ["O", "2a", 0.0222, 0.3022, 0.4465], ["O", "2a", 0.0602, 0.1384, 0.2829], ["O", "2a", 0.181, 0.6834, 0.1966], ["O", "2a", 0.3238, 0.9262, 0.7356], ["O", "2a", 0.3636, 0.6613, 0.0209], ["O", "2a", 0.4313, 0.9802, 0.5342], ["O", "2a", 0.4228, 0.2396, 0.1092]], "relaxed_in": "r²SCAN+rVV10", "starting_structure": "a measured one from the Crystallography Open Database"}, "values": {"electron_mass_mₑ": 14, "electron_masses_by_direction_mₑ": {"along b": 8.4, "at 5° from the normal to the ab plane": 13, "at 5° from a": "over 50"}, "electron_density_of_states_mass_mₑ": 9.1, "effective_density_of_conduction_states_at_300_K_per_cm3": 6.9e+20, "conduction_bottom_at": "zone-boundary point k = (0.5, 0, 0)", "distance_to_the_next_conduction_band_eV": 0.0, "hole_mass_mₑ": 33, "hole_masses_by_direction_mₑ": {"along b": 22, "along [10−1]": 33, "at 13° from [101]": "over 50"}, "hole_density_of_states_mass_mₑ": 15, "effective_density_of_valence_states_at_300_K_per_cm3": 1.5e+21, "valence_top_at": "Γ", "distance_to_the_next_valence_band_eV": 0.0}, "ground_state": {"method": "r²SCAN+rVV10", "program": "dft", "energy_above_hull_meV_per_atom": 240, "magnetic_order": "none"}, "notes_on_the_results": {"notes": ["The conduction band comes within 0.02 eV of its bottom at a point near k = (0.27, 0, 0.07) too.", "Electrons, whose edge lies at the zone-boundary point k = (0.5, 0, 0): 8.41 mₑ along b, 12.7 at 5° from the normal to the ab plane and 88 at 5° from a, with a harmonic mean of 14.3. Their band comes within 0.02 eV of that edge at a point near k = (0.27, 0, 0.07), where the gap counts as direct. Their density-of-states mass, with all bands and valleys, is 9.07 mₑ. At the edge's own wavevector, the next band lies 0.13 eV higher. Among the states within 0.1 eV of the edge, that vertical distance falls to zero.", "The valence band comes within 0.02 eV of its top at a point near k = (0.27, 0, 0.07) too.", "Holes, whose edge lies at Γ: 21.7 mₑ along b, 32.6 along [10−1] and 73 at 13° from [101], with a harmonic mean of 33.2. Their band comes within 0.02 eV of that edge at a point near k = (0.27, 0, 0.07), where the gap counts as direct. Their density-of-states mass, with all bands and valleys, is 15.4 mₑ. At the edge's own wavevector, the next band lies 0.08 eV lower. Among the states within 0.1 eV of the edge, that vertical distance falls to zero.", "HSE06 puts a band edge in another valley, so the masses may differ from these.", "The remaining notes are on the crystal's structure and ground state.", "Its volume ends 6% smaller than in the measured structure from which it began. The calculation leaves out thermal and zero-point expansion."], "on_the_method": {"known_error": "We have no test on crystals of molecules or on bands as narrow as its electrons' and holes', whose masses depend strongly on the functional, and whose real carriers often hop as small polarons."}}, "run_times": {"this_property": ["r²SCAN+rVV10 single point with band energies, 6 runs (80 atoms, 16 k-points): from 13 s (bands at 2 k-points) to 3.1 min (bands at 320 k-points) on 16 vCPUs, summing to 8.1 min.", "BoltzTraP2, band interpolation and Boltzmann transport (80 atoms, 12 bands, 135 irreducible k-points): 3 s on 4 vCPUs (AMD EPYC).", "Together these used 2.2 vCPU-hours."]}}